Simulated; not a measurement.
{"formula": "Ti2(SO4)3", "space_group": "P-1", "property": "refractive index and optical absorption", "method": {"name": "r²SCAN+U by independent particles, moved to HSE06's gap, without excitons, local fields, phonons or spin–orbit coupling", "program": "dft", "known_error": "We have no test on magnets, and in our tests on 54 other crystals with direct gaps over 1.2 eV, it missed the refractive index measured below the gap by 3% on average."}, "notes": ["In a magnet one shift for all transitions is crude, and those within an ion's own shell, which colour many such crystals, are missing.", "The onsets share the error of HSE06's gap. In our tests on seven magnetic oxides of Ti or V, HSE06's gap was 0.9 to 2.2 eV wider than the measured one.", "Coordinates of k are in the reciprocal axes of the conventional cell.", "The remaining notes are on the crystal's structure and ground state.", "r²SCAN+U can choose the wrong magnetic order, or give one to a crystal that really has none.", "A U can give moments to a compound with one d electron that really has none, as it does the metal SrVO₃, and VO₂, whose ions really pair.", "With a U, an order of the d orbitals can distort a crystal far more than it really does."], "caution": "The crystal's structure or ground state is in some doubt; see the notes after the results.", "values": {"refractive_index_at_long_wavelengths": 1.67, "electronic_permittivity": 2.78, "refractive_index_at_589_nm": 1.7, "refractive_index_at_589_nm_by_polarisation": {"at 37° from a": 1.68, "at 47° from c": 1.7, "at 17° from b": 1.71}, "birefringence_at_long_wavelengths": 0.024, "birefringence_at_589_nm": 0.027, "abbe_number": 27, "onset_of_direct_absorption_at_1_per_μm_eV": 3.07, "onset_above_band_gap_eV": 0.18, "onset_of_direct_absorption_at_10_per_μm_eV": 5.57, "direct_absorption_at_589_nm_per_μm": 0, "efficiency_of_an_ideal_solar_cell_0.5_μm_thick_by_direct_absorption_percent": 3.2}, "structure": {"cell": {"a": 8.4, "b": 8.406, "c": 8.924, "alpha": 62.94, "beta": 62.1, "gamma": 60.76}, "sites": [["Ti", "2i", 0.1438, 0.1425, 0.068], ["Ti", "2i", 0.3526, 0.3543, 0.4474], ["S", "2i", 0.0325, 0.4677, 0.2471], ["S", "2i", 0.2524, 0.9631, 0.7497], ["S", "2i", 0.4512, 0.7551, 0.2557], ["O", "2i", 0.02, 0.62, 0.0794], ["O", "2i", 0.1136, 0.2809, 0.2156], ["O", "2i", 0.1171, 0.893, 0.762], ["O", "2i", 0.1598, 0.4769, 0.3101], ["O", "2i", 0.1601, 0.5143, 0.6202], ["O", "2i", 0.2042, 0.9848, 0.9234], ["O", "2i", 0.2339, 0.1514, 0.6142], ["O", "2i", 0.2622, 0.8891, 0.2363], ["O", "2i", 0.3949, 0.2007, 0.907], ["O", "2i", 0.4511, 0.83, 0.7054], ["O", "2i", 0.465, 0.7685, 0.4083], ["O", "2i", 0.4657, 0.5593, 0.2892]], "relaxed_in": "r²SCAN+U (U = 1.4 eV on Ti)", "starting_structure": "a calculated one from the Materials Project"}, "ground_state": {"method": "r²SCAN+U", "program": "dft", "energy_above_hull_meV_per_atom": 9, "magnetic_order": "ferromagnetic", "kind_of_order_is_decided_in_this_method": false}, "notes_on_the_results": {"notes": ["Every transition is moved up by 1.18 eV, which makes the least direct gap 2.91 eV, as in HSE06. The band gap in HSE06 is 2.89 eV, and without phonons nothing is absorbed between the two.", "The transition across r²SCAN+U's least direct gap, at the zone-boundary point k = (0.5, 0, 0.5), is forbidden or nearly so: its Kane energy 2|p|²/m is under 0.01 eV. The first transition at that point whose mean Kane energy is 1 eV or more lies 2.97 eV higher.", "Some polarisation reaches 1 per μm at 3.02 eV, and at 3.14 eV all of them do, a spread of 0.11 eV. The first polarisation lies at 25° from a and the last at 22° from b, 80° apart.", "Up to 10 eV, the mean ε₂, smoothed, has peaks of 0.33 at 3.3 eV, 0.16 at 4.7 eV, 1.8 at 6.4 eV and 2.0 at 8.1 eV.", "Sunlight (AM1.5G) offers 2.5 mA/cm² above the band gap of 2.89 eV, of which a film 500 nm thick on a mirror, with no reflection at its front, absorbs 1.4. With only the radiative loss of a perfect absorber with that gap, a film's efficiency would be 3.2%.", "The remaining notes are on the crystal's structure and ground state.", "The crystal's relaxation began in space group R-3 with 34 atoms in the primitive cell, and didn't keep that symmetry.", "The magnetic order is undecided, since the lowest states are too close to rank with confidence.", "The gap depends on the order: in r²SCAN+U and on the same k-points, another state, with opposed spins and no net moment, has a gap that is 0.07 eV wider."]}, "run_times": {"this_property": ["HSE06 single point with band energies (34 atoms, 3×3×3 k-mesh, bands at 5 k-points, spin-polarised): 90 s on 32 vCPUs (AMD EPYC).", "r²SCAN+U single point with independent-particle optics, 2 runs (34 atoms, 96 k-points, spin-polarised): 2.1 min (1 k-point for the optics, 68 empty bands) and 27 min (120 empty bands) on 16 vCPUs (AMD EPYC).", "Together these used 8.7 vCPU-hours."]}}